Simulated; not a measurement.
{"material": "P6₃/mmc Ti₂AlN(0001) on I4₁md TaAs(101)", "family": "joints between two conductors", "design": {"substrate": "TaAs", "film": "Ti2AlN", "fit": 1}, "method": "One abrupt interface between two stoichiometric slabs in vacuum, at 0 K, with the film strained to the substrate. Indices are on the axes of each space group's standard setting. Each crystal was relaxed beforehand in r²SCAN+rVV10 in VASP. The learned potential PET-MAD ranked its faces and endings, and with D3 chose the arrangement, and but for magnetic metals and some other magnets set the film's thinning and inner displacements and each slab's far face, which DFT holds as they are. r²SCAN+rVV10 in our DFT code (PAW, 480 eV, dipole correction) relaxed up to 6 Å on each side of the interface, and the same atoms of each slab alone, for up to three pairs of endings. The values are those of the pair with the highest work of separation less the cost of its two cuts, which is the potential's less what the bare slabs gain in DFT.", "check_against_measurements": {"summary": "The works were compared with published values for 30 pairs. The 6 pairs of solid elements, whose values rest on estimated surface energies, were 0.27 J/m² off (root mean square), but the 24 of a metal on a carbide, nitride or boride, mostly measured as liquid drops and then raised by 28% (the median by which the solid metals' calculated surface energies exceed their liquids' measured surface tensions), were 1.3 J/m² too high on average, and their differences hardly beat predicting none (1.15 against 1.26 J/m²). The work functions of 41 faces, nearly all of elements, were 0.31 eV off, and 0.11 eV too low on average. Works between other compounds, and the distance, are unchecked. About a fifth of the library was added after this comparison: most of its magnets, ordered alloys and semimetals, every crystal of over 24 atoms, and those with Pr, Nd or a noble gas.", "properties": {"work of separation": {"bar": "missed, with an error in a change of 1.18 J/m², against a bar of 0.45 and 1.44 for predicting no change", "least_change_taken_as_resolved": "1.45 J/m²"}, "contact potential": {"bar": "missed, with an error in a change of 0.41 eV, against a bar of 0.30 and 0.82 for predicting no change", "least_change_taken_as_resolved": "0.45 eV"}}}, "warnings": ["Nothing tests how far the two crystals would react in time, or whether this interface could be grown. Other faces, endings or oxygen contents can give very different values."], "caution": "Some of these results are doubtful; see the notes after them.", "substrate": {"formula": "TaAs", "space_group": "I4_1md", "lattice_lengths_A": [3.437, 3.437, 11.67], "face": "(101)", "cells_in_the_ending": 1, "outer_planes_before_relaxing": "As, Ta at 0.6 Å, Ta at 1.4 Å, As at 2.5 Å", "on_the_relaxed_bare_face": "each element's outermost atom lies at a depth of 0.0 Å for As and 0.8 Å for Ta", "bare_work_function_eV": 4.68}, "film": {"formula": "Ti2AlN", "space_group": "P6_3/mmc", "lattice_lengths_A": [2.975, 2.975, 13.605], "face": "(0001)", "cells_in_the_ending": 1, "outer_planes_before_relaxing": "Ti, N at 1.2 Å, Ti at 2.3 Å", "on_the_relaxed_bare_face": "each element's outermost atom lies at a depth of 0.0 Å for Ti, 1.1 Å for N and 4.5 Å for Al", "note": "The lattice lengths are the unstrained crystal's, and the bare levels the strained film's.", "bare_work_function_eV": 4.9}, "fit": "8 cells of Ti₂AlN(0001) on 3 of TaAs(101), with [14-50] along [1-3-1], in 62.7 Å² and 112 atoms; the film is strained by +2.2% and +0.1% in the plane and −0.6% along its normal", "values": {"work_of_separation_J_per_m2": 4.14, "shortest_distance_across_A": 2.36, "contact_potential_eV": 0.22}, "standard_errors": {}, "definitions": {"work_of_separation_J_per_m2": "The energy to part the interface into two relaxed slabs, with the film still strained.", "shortest_distance_across_A": "The shortest distance between an atom of the substrate and one of the film.", "contact_potential_eV": "The film's work function less the substrate's, on the bare faces that join."}, "search": ["the learned potential PET-MAD, with D3's dispersion, relaxed 32 placings of 4 pairs of endings, and has a work of separation of 4.64 J/m² for this one", "TaAs ends, before relaxing and in one cell of its face, in As, Ta at 0.6 Å, Ta at 1.4 Å, As at 2.5 Å", "Ti₂AlN ends, before relaxing and in one cell of its face, in Ti, N at 1.2 Å, Ti at 2.3 Å"], "other_endings": ["in the same DFT with TaAs ending in As, As at 0.8 Å, Ta at 1.4 Å, Ta at 2.2 Å, which ranks 0.39 J/m² behind: contact potential −0.58 eV and work of separation 3.88 J/m², with a bare work function of 5.47 eV for TaAs and Ti–As nearest across (its joined cell's furthest atom, of As, moved 0.34 Å)"], "bonding": "shortest distance across 2.36 Å (Ti–As, the film's atom first); contacts within 1.17 times their covalent radii and 0.7 Å of both atoms' shortest: Ti–As 11.2 per nm² at 2.36–2.68 Å, Ti–Ta 11.2 per nm² at 2.75–3.34 Å", "structure": {"cell_A": [[-5.156, -6.083, 0.0], [5.156, -6.083, 0.0], [0.0, 0.0, 40.32]], "symbols": "As Ta Ta As As Ta Ta As As Ta Ta As As Ta Ta As As Ta Ta As As Ta Ta As As Ta Ta As As Ta Ta As As Ta Ta As As Ta Ta As As Ta Ta As As Ta Ta As Al Ti N Ti Al Ti N Ti Al Ti N Ti Al Ti N Ti Al Ti N Ti Al Ti N Ti Al Ti N Ti Al Ti N Ti Al Ti N Ti Al Ti N Ti Al Ti N Ti Al Ti N Ti Al Ti N Ti Al Ti N Ti Al Ti N Ti Al Ti N Ti", "substrate_atoms": 48, "positions_from_the_learned_potential_A": [[-0.02, -4.14, 7.41], [3.44, -6.24, 8.71], [-1.72, -3.73, 9.38], [0.0, -1.77, 9.89], [-0.0, -5.04, 10.87], [3.44, -7.44, 11.89], [-1.72, -4.62, 12.74], [0.0, -2.75, 13.27], [0.0, -6.04, 14.1], [-1.72, -2.36, 15.17], [-1.72, -5.58, 16.03], [-0.01, -3.7, 16.64], [3.43, -7.04, 17.3], [-1.72, -3.2, 18.73], [-0.1, -0.74, 19.28], [0.1, -4.83, 19.77], [3.42, -4.14, 7.41], [-3.44, -6.24, 8.71], [1.72, -3.73, 9.38], [-1.72, -7.85, 9.89], [3.44, -5.04, 10.87], [-3.44, -7.44, 11.89], [1.72, -4.62, 12.74], [-1.72, -8.83, 13.27], [3.44, -6.04, 14.1], [1.7, -2.33, 15.19], [1.72, -5.57, 15.99], [-1.72, -9.76, 16.55], [-3.47, -6.98, 17.36], [1.74, -3.2, 18.56], [-1.7, -6.63, 19.23], [3.44, -4.85, 19.39], [-3.46, -4.14, 7.41], [0.0, -6.24, 8.71], [-0.0, -9.81, 9.38], [1.72, -7.85, 9.89], [-3.44, -5.04, 10.87], [-0.0, -7.44, 11.89], [0.0, -10.71, 12.74], [1.72, -8.83, 13.27], [-3.44, -6.04, 14.1], [0.02, -8.41, 15.19], [-0.0, -11.65, 16.0], [1.72, -9.78, 16.64], [0.03, -6.99, 17.35], [-0.02, -9.28, 18.55], [1.8, -6.82, 19.29], [-3.54, -4.84, 19.8], [-0.93, -3.29, 32.91], [0.8, -3.29, 30.69], [-0.06, -4.8, 29.53], [-0.92, -3.28, 28.38], [0.81, -3.28, 26.19], [-0.93, -3.27, 23.97], [-0.07, -4.78, 22.91], [0.74, -3.21, 21.65], [1.65, -7.85, 32.91], [3.38, -7.85, 30.69], [-2.64, -3.28, 29.53], [1.66, -7.85, 28.38], [3.39, -7.84, 26.19], [1.66, -7.85, 23.98], [-2.64, -3.27, 22.81], [3.38, -7.83, 21.62], [-3.5, -7.85, 32.91], [-1.78, -7.85, 30.69], [2.52, -3.28, 29.53], [-3.5, -7.85, 28.38], [-1.77, -7.84, 26.19], [-3.48, -7.87, 23.98], [2.49, -3.31, 22.8], [-1.79, -7.89, 21.66], [4.23, -6.33, 32.91], [-4.36, -6.33, 30.69], [-0.06, -1.76, 29.53], [4.24, -6.33, 28.38], [-4.35, -6.32, 26.19], [4.24, -6.33, 24.0], [-0.07, -1.75, 22.87], [-4.31, -6.32, 21.78], [1.65, -4.81, 32.91], [3.38, -4.81, 30.69], [2.52, -6.33, 29.53], [1.66, -4.8, 28.38], [3.39, -4.8, 26.19], [1.65, -4.79, 23.99], [2.51, -6.34, 22.88], [3.36, -4.87, 21.78], [-3.5, -4.81, 32.91], [-1.78, -4.81, 30.69], [-2.64, -6.33, 29.53], [-3.5, -4.8, 28.38], [-1.77, -4.8, 26.19], [-3.5, -4.8, 23.98], [-2.59, -6.34, 22.86], [-1.73, -4.8, 21.68], [-0.93, -9.37, 32.91], [0.8, -9.37, 30.69], [-0.06, -10.89, 29.53], [-0.92, -9.37, 28.38], [0.81, -9.37, 26.19], [-0.92, -9.37, 23.96], [-0.05, -10.87, 22.81], [0.86, -9.31, 21.64], [-0.93, -6.33, 32.91], [0.8, -6.33, 30.69], [-0.06, -7.85, 29.53], [-0.92, -6.33, 28.38], [0.81, -6.32, 26.19], [-0.92, -6.34, 24.0], [-0.07, -7.86, 22.82], [0.76, -6.33, 21.77]], "relaxed_positions_A": [[-0.02, -4.14, 7.41], [3.44, -6.24, 8.71], [-1.72, -3.73, 9.38], [0.0, -1.77, 9.89], [-0.0, -5.04, 10.87], [3.44, -7.44, 11.89], [-1.72, -4.62, 12.74], [0.0, -2.75, 13.27], [0.0, -6.04, 14.1], [-1.72, -2.34, 15.18], [-1.72, -5.61, 16.05], [-0.02, -3.72, 16.64], [3.43, -7.05, 17.33], [-1.72, -3.24, 18.71], [-0.17, -0.67, 19.31], [0.12, -4.81, 19.82], [3.42, -4.14, 7.41], [-3.44, -6.24, 8.71], [1.72, -3.73, 9.38], [-1.72, -7.85, 9.89], [3.44, -5.04, 10.87], [-3.44, -7.44, 11.89], [1.72, -4.62, 12.74], [-1.72, -8.83, 13.27], [3.44, -6.04, 14.1], [1.7, -2.31, 15.21], [1.72, -5.58, 16.0], [-1.72, -9.78, 16.58], [-3.48, -6.97, 17.42], [1.72, -3.2, 18.5], [-1.69, -6.59, 19.27], [3.42, -4.7, 19.53], [-3.46, -4.14, 7.41], [0.0, -6.24, 8.71], [-0.0, -9.81, 9.38], [1.72, -7.85, 9.89], [-3.44, -5.04, 10.87], [-0.0, -7.44, 11.89], [0.0, -10.71, 12.74], [1.72, -8.83, 13.27], [-3.44, -6.04, 14.1], [0.02, -8.4, 15.21], [-0.0, -11.67, 16.01], [1.74, -9.8, 16.64], [0.04, -6.99, 17.4], [-0.0, -9.3, 18.51], [1.84, -6.76, 19.31], [-3.54, -4.83, 19.84], [-0.91, -3.29, 33.01], [0.82, -3.29, 30.79], [-0.04, -4.81, 29.63], [-0.9, -3.29, 28.49], [0.83, -3.29, 26.29], [-0.92, -3.28, 24.05], [-0.06, -4.78, 22.97], [0.74, -3.21, 21.71], [1.67, -7.86, 33.01], [3.4, -7.85, 30.79], [-2.62, -3.29, 29.63], [1.68, -7.85, 28.49], [3.41, -7.85, 26.29], [1.67, -7.87, 24.06], [-2.63, -3.27, 22.88], [3.38, -7.8, 21.69], [-3.48, -7.86, 33.01], [-1.76, -7.85, 30.79], [2.54, -3.29, 29.63], [-3.48, -7.85, 28.49], [-1.75, -7.85, 26.29], [-3.47, -7.86, 24.06], [2.5, -3.31, 22.86], [-1.79, -7.89, 21.72], [4.25, -6.34, 33.01], [-4.34, -6.33, 30.79], [-0.04, -1.77, 29.63], [4.26, -6.33, 28.49], [-4.33, -6.33, 26.29], [4.26, -6.35, 24.09], [-0.06, -1.76, 22.93], [-4.32, -6.33, 21.84], [1.67, -4.81, 33.01], [3.4, -4.81, 30.79], [2.54, -6.33, 29.63], [1.68, -4.81, 28.49], [3.41, -4.81, 26.29], [1.66, -4.79, 24.07], [2.5, -6.36, 22.97], [3.37, -4.89, 21.88], [-3.48, -4.81, 33.01], [-1.76, -4.81, 30.79], [-2.62, -6.33, 29.63], [-3.48, -4.81, 28.49], [-1.75, -4.81, 26.29], [-3.48, -4.8, 24.06], [-2.59, -6.34, 22.93], [-1.74, -4.8, 21.75], [-0.91, -9.38, 33.01], [0.82, -9.38, 30.79], [-0.04, -10.89, 29.63], [-0.9, -9.37, 28.49], [0.83, -9.37, 26.29], [-0.9, -9.37, 24.05], [-0.03, -10.88, 22.89], [0.87, -9.29, 21.68], [-0.91, -6.34, 33.01], [0.82, -6.33, 30.79], [-0.04, -7.85, 29.63], [-0.9, -6.33, 28.49], [0.83, -6.33, 26.29], [-0.91, -6.33, 24.06], [-0.07, -7.87, 22.88], [0.75, -6.35, 21.82]], "largest_force_eV_per_A": 0.04}, "notes_on_the_results": {"warnings": ["TaAs has few states at its Fermi level, which its faces, strain or doping can therefore move, and it's calculated without spin–orbit coupling."]}, "run_times": ["structure search with the learned potential PET-MAD and D3 (112 atoms): 180 s on 16 vCPUs (AMD EPYC).", "r²SCAN+rVV10 relaxation of a slab in our DFT code, 5 runs (48 to 112 atoms): 40 to 229 s each on 16 vCPUs (AMD EPYC).", "r²SCAN+rVV10 single point of a slab in our DFT code, 2 runs (112 atoms): 225 to 324 s each on 60 vCPUs (AMD EPYC).", "r²SCAN+rVV10 single point of a slab in our DFT code, 3 runs (48 to 64 atoms): 116 to 148 s each on 16 vCPUs (AMD EPYC)."]}